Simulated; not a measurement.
{"formula": "AlRuIrO6", "space_group": "P-31c", "property": "Bader charges", "method": {"name": "r²SCAN, with Bader's analysis of the density", "program": "our DFT code", "known_error": "In our tests on over 100 crystals, our DFT code's and VASP's mean charges of an element differed by 0.01 e in the median, and by about 0.3 e at most, in perchlorates, where our DFT code's match a calculation with all the electrons."}, "notes": ["A Bader charge is not an oxidation state: in a salt it's usually smaller, and in an alloy it also counts how the atoms share the space.", "Our own script averages the atoms' charges, and gives any maximum of the density on a bond between two like atoms of a non-metal or metalloid to those atoms.", "Electrons between the atoms, as in an electride, count as an atom's unless the density has a maximum there.", "The values leave out spin–orbit coupling.", "The remaining notes are on the crystal's structure and ground state.", "Without a U, r²SCAN can turn an insulating oxide or halide with moments into a metal.", "The magnetic orders were compared without spin–orbit coupling, which is strong on Ru, and can change which is lowest.", "r²SCAN can give a metal moments that are too large, or that the real one lacks, and can choose the wrong order."], "structure": {"cell": {"a": 4.919, "c": 8.394}, "sites": [["Al", "2c", "1/3", "2/3", 0.25], ["Ru", "2b", 0, 0, 0], ["Ir", "2d", "2/3", "1/3", 0.25], ["O", "12i", 0.0138, 0.3434, 0.1278]], "relaxed_in": "r²SCAN", "starting_structure": "a calculated one from the Alexandria database"}, "values": {"mean_charges_e": {"Al": 2.59, "Ru": 2.04, "Ir": 1.89, "O": -1.09}, "mean_basin_volumes_Å3": {"Al": 3.1, "Ru": 10.3, "Ir": 11.5, "O": 10.5}}, "ground_state": {"method": "r²SCAN", "program": "our DFT code", "energy_above_hull_meV_per_atom": 82, "magnetic_order": "ferromagnetic"}, "run_times": {"this_property": ["Our DFT code, r²SCAN single point with Bader charges (18 atoms, 600 k-points, spin-polarised): 17 s on 16 vCPUs (AMD EPYC)."]}}